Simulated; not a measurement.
{"material": "P6₃/m Nb₃Te₄(10-10) on P4/mmm TiAlN₂(001) [rock salt (100)]", "family": "joints between two conductors", "design": {"substrate": "TiAlN2", "film": "Nb3Te4", "fit": 1}, "method": "One abrupt interface between two stoichiometric slabs in vacuum, at 0 K, with the film strained to the substrate. Indices are on the axes of each space group's standard setting. Each crystal was relaxed beforehand in r²SCAN+rVV10 in VASP. The learned potential PET-MAD ranked its faces and endings, and with D3 chose the arrangement, and but for magnetic metals and some other magnets set the film's thinning and inner displacements and each slab's far face, which DFT holds as they are. r²SCAN+rVV10 in our DFT code (PAW, 480 eV, dipole correction) relaxed up to 6 Å on each side of the interface, and the same atoms of each slab alone, for up to three pairs of endings. The values are those of the pair with the highest work of separation less the cost of its two cuts, which is the potential's less what the bare slabs gain in DFT.", "check_against_measurements": {"summary": "The works were compared with published values for 30 pairs. The 6 pairs of solid elements, whose values rest on estimated surface energies, were 0.27 J/m² off (root mean square), but the 24 of a metal on a carbide, nitride or boride, mostly measured as liquid drops and then raised by 28% (the median by which the solid metals' calculated surface energies exceed their liquids' measured surface tensions), were 1.3 J/m² too high on average, and their differences hardly beat predicting none (1.15 against 1.26 J/m²). The work functions of 41 faces, nearly all of elements, were 0.31 eV off, and 0.11 eV too low on average. Works between other compounds, and the distance, are unchecked. About a fifth of the library was added after this comparison: most of its magnets, ordered alloys and semimetals, every crystal of over 24 atoms, and those with Pr, Nd or a noble gas.", "properties": {"work of separation": {"bar": "missed, with an error in a change of 1.18 J/m², against a bar of 0.45 and 1.44 for predicting no change", "least_change_taken_as_resolved": "1.45 J/m²"}, "contact potential": {"bar": "missed, with an error in a change of 0.41 eV, against a bar of 0.30 and 0.82 for predicting no change", "least_change_taken_as_resolved": "0.45 eV"}}}, "warnings": ["Under this face, TiAlN₂'s ordered cell has planes with unlike shares of Al and Ti, where a random alloy's are alike. So its bare levels and the values belong to this ordering and ending, and needn't be the alloy's.", "TiAlN₂ is a small ordered cell, which stands for a crystal whose mixed atoms are usually disordered.", "Nothing tests how far the two crystals would react in time, or whether this interface could be grown. Other faces, endings or oxygen contents can give very different values."], "substrate": {"formula": "TiAlN2", "space_group": "P4/mmm", "lattice_lengths_A": [2.923, 2.923, 4.207], "face": "(001)", "cells_in_the_ending": 1, "outer_planes_before_relaxing": "TiN, AlN at 2.1 Å", "on_the_relaxed_bare_face": "each element's outermost atom lies at a depth of 0.0 Å for N, 0.0 Å for Ti and 2.1 Å for Al", "bare_work_function_eV": 1.68}, "film": {"formula": "Nb3Te4", "space_group": "P6_3/m", "lattice_lengths_A": [10.752, 10.752, 3.648], "face": "(10-10)", "cells_in_the_ending": 1, "outer_planes_before_relaxing": "Nb, Te at 0.3 Å, Te at 1.5 Å, Nb at 1.9 Å", "on_the_relaxed_bare_face": "each element's outermost atom lies at a depth of 0.0 Å for Nb and 0.0 Å for Te", "note": "The lattice lengths are the unstrained crystal's, and the bare levels the strained film's.", "bare_work_function_eV": 3.55}, "fit": "3 cells of Nb₃Te₄(10-10) on 13 of TiAlN₂(001), with [0001] along [320], in 111.1 Å² and 240 atoms; the film is strained by −2.0% and −3.7% in the plane and +2.8% along its normal", "values": {"work_of_separation_J_per_m2": 1.6, "shortest_distance_across_A": 2.28, "contact_potential_eV": 1.88}, "standard_errors": {}, "definitions": {"work_of_separation_J_per_m2": "The energy to part the interface into two relaxed slabs, with the film still strained.", "shortest_distance_across_A": "The shortest distance between an atom of the substrate and one of the film.", "contact_potential_eV": "The film's work function less the substrate's, on the bare faces that join."}, "search": ["the learned potential PET-MAD, with D3's dispersion, relaxed 48 placings of 4 pairs of endings, and has a work of separation of 1.57 J/m² for this one", "TiAlN₂ ends, before relaxing and in one cell of its face, in TiN, AlN at 2.1 Å", "Nb₃Te₄ ends, before relaxing and in one cell of its face, in Nb, Te at 0.3 Å, Te at 1.5 Å, Nb at 1.9 Å", "TiAlN₂'s indices are on its ordered cell's axes, and its (001) is the (100) face of its parent rock salt"], "other_endings": ["in the same DFT with TiAlN₂ ending in AlN, TiN at 2.1 Å, which ranks 0.35 J/m² behind: contact potential +0.94 eV and work of separation 1.24 J/m², with a bare work function of 2.61 eV for TiAlN₂ and Nb–N nearest across (its joined cell's furthest atom, of Te, moved 0.42 Å)", "in the same DFT with Nb₃Te₄ ending in Te, Te₂ at 0.6 Å, Nb at 1.1 Å, Nb₂ at 2.1 Å, which ranks 0.40 J/m² behind: contact potential +2.92 eV and work of separation 1.20 J/m², with a bare work function of 4.59 eV for Nb₃Te₄ and Te–Ti nearest across (its joined cell's furthest atom, of Te, moved 0.28 Å)"], "bonding": "shortest distance across 2.28 Å (Nb–N, the film's atom first); contacts within 1.17 times their covalent radii and 0.7 Å of both atoms' shortest: Nb–N 2.7 per nm² at 2.28–2.39 Å, Nb–Ti 5.4 per nm² at 2.68–2.93 Å, Te–Ti 4.5 per nm² at 2.80–3.33 Å", "structure": {"cell_A": [[-8.77, -5.847, 0.0], [5.847, -8.77, 0.0], [0.0, 0.0, 43.2]], "symbols": "Al N Ti N Al N Ti N Al N Ti N Al N Ti N Al N Ti N Al N Ti N Al N Ti N Al N Ti N Al N Ti N Al N Ti N Al N Ti N Al N Ti N Al N Ti N Al N Ti N Al N Ti N Al N Ti N Al N Ti N Al N Ti N Al N Ti N Al N Ti N Al N Ti N Al N Ti N Al N Ti N Al N Ti N Al N Ti N Al N Ti N Al N Ti N Al N Ti N Al N Ti N Al N Ti N Al N Ti N Al N Ti N Al N Ti N Al N Ti N Al N Ti N Al N Ti N Al N Ti N Al N Ti N Al N Ti N Te Te Te Nb Nb Nb Nb Te Te Te Nb Te Te Nb Te Te Te Nb Nb Nb Nb Te Te Te Nb Te Te Nb Te Te Te Nb Nb Nb Nb Te Te Te Nb Te Te Nb Te Te Te Nb Nb Nb Nb Te Te Te Nb Te Te Nb Te Te Te Nb Nb Nb Nb Te Te Te Nb Te Te Nb Te Te Te Nb Nb Nb Nb Te Te Te Nb Te Te Nb", "substrate_atoms": 156, "positions_from_the_learned_potential_A": [[-5.85, -8.77, 6.6], [-4.39, -7.31, 6.52], [-4.39, -7.31, 8.68], [-5.85, -8.77, 8.68], [-5.85, -8.77, 10.76], [-4.39, -7.31, 10.76], [-4.39, -7.31, 12.84], [-5.85, -8.77, 12.83], [-5.85, -8.77, 14.92], [-4.39, -7.31, 14.91], [-4.39, -7.32, 16.91], [-5.84, -8.78, 16.98], [-5.85, -5.84, 6.6], [-4.39, -4.38, 6.52], [-4.39, -4.39, 8.68], [-5.85, -5.85, 8.68], [-5.85, -5.85, 10.76], [-4.39, -4.39, 10.76], [-4.38, -4.38, 12.85], [-5.85, -5.85, 12.83], [-5.86, -5.82, 14.94], [-4.38, -4.38, 14.93], [-4.35, -4.41, 17.03], [-5.82, -5.86, 16.93], [-2.92, -11.69, 6.6], [-1.47, -10.23, 6.52], [-1.46, -10.23, 8.68], [-2.92, -11.69, 8.68], [-2.92, -11.69, 10.76], [-1.46, -10.23, 10.76], [-1.46, -10.24, 12.84], [-2.92, -11.7, 12.83], [-2.91, -11.71, 14.9], [-1.45, -10.23, 14.88], [-1.5, -10.22, 17.01], [-2.92, -11.65, 16.8], [-2.92, -8.77, 6.6], [-1.47, -7.31, 6.52], [-1.46, -7.31, 8.68], [-2.92, -8.77, 8.68], [-2.92, -8.77, 10.76], [-1.46, -7.31, 10.76], [-1.46, -7.3, 12.84], [-2.92, -8.77, 12.83], [-2.91, -8.79, 14.9], [-1.47, -7.29, 14.9], [-1.46, -7.32, 16.93], [-2.95, -8.76, 16.88], [-2.92, -5.84, 6.6], [-1.47, -4.38, 6.52], [-1.46, -4.39, 8.68], [-2.92, -5.85, 8.68], [-2.92, -5.85, 10.76], [-1.46, -4.39, 10.76], [-1.46, -4.38, 12.84], [-2.92, -5.84, 12.84], [-2.93, -5.83, 14.93], [-1.46, -4.39, 14.92], [-1.45, -4.39, 16.94], [-2.91, -5.86, 16.99], [-2.92, -2.92, 6.6], [-1.47, -1.46, 6.52], [-1.46, -1.46, 8.68], [-2.92, -2.92, 8.68], [-2.92, -2.92, 10.76], [-1.46, -1.46, 10.76], [-1.46, -1.46, 12.85], [-2.92, -2.92, 12.84], [-2.92, -2.9, 14.96], [-1.45, -1.45, 14.94], [-1.37, -1.47, 17.12], [-2.89, -2.94, 16.94], [-0.0, -11.69, 6.6], [1.46, -10.23, 6.52], [1.46, -10.23, 8.68], [-0.0, -11.69, 8.68], [-0.0, -11.69, 10.76], [1.46, -10.23, 10.76], [1.47, -10.24, 12.84], [0.0, -11.7, 12.83], [-0.01, -11.7, 14.94], [1.47, -10.25, 14.9], [1.41, -10.25, 16.97], [-0.01, -11.69, 16.95], [-0.0, -8.77, 6.6], [1.46, -7.31, 6.52], [1.46, -7.31, 8.68], [-0.0, -8.77, 8.68], [0.0, -8.77, 10.76], [1.46, -7.31, 10.76], [1.47, -7.32, 12.84], [0.0, -8.77, 12.82], [0.02, -8.79, 14.9], [1.47, -7.32, 14.91], [1.44, -7.34, 17.04], [-0.01, -8.77, 16.84], [-0.0, -5.84, 6.6], [1.46, -4.38, 6.52], [1.46, -4.39, 8.68], [-0.0, -5.85, 8.68], [-0.0, -5.85, 10.76], [1.46, -4.39, 10.76], [1.46, -4.39, 12.84], [0.0, -5.85, 12.84], [0.01, -5.86, 14.92], [1.46, -4.38, 14.91], [1.46, -4.41, 16.93], [-0.01, -5.85, 16.94], [-0.0, -2.92, 6.6], [-7.31, -7.31, 6.52], [-7.31, -7.31, 8.68], [-0.0, -2.92, 8.68], [-0.0, -2.92, 10.76], [-7.31, -7.31, 10.76], [-7.31, -7.3, 12.85], [0.0, -2.92, 12.84], [-0.01, -2.89, 14.94], [-7.31, -7.31, 14.93], [-7.26, -7.32, 17.0], [0.03, -2.95, 16.95], [-2.92, -14.61, 6.6], [-1.47, -13.15, 6.52], [-1.46, -13.16, 8.68], [5.85, -8.77, 8.68], [0.0, 0.0, 10.76], [-1.46, -13.16, 10.76], [-1.46, -13.16, 12.84], [0.0, -0.0, 12.83], [-2.94, -14.59, 14.98], [-1.45, -13.17, 14.9], [-1.43, -13.15, 17.05], [-2.9, -14.6, 17.0], [2.92, -8.77, 6.6], [4.38, -7.31, 6.52], [4.38, -7.31, 8.68], [2.92, -8.77, 8.68], [2.92, -8.77, 10.76], [4.39, -7.31, 10.76], [4.38, -7.32, 12.84], [2.93, -8.77, 12.83], [2.95, -8.78, 14.99], [4.38, -7.33, 14.92], [4.37, -7.24, 17.11], [2.92, -8.79, 16.99], [2.92, -5.84, 6.6], [-4.39, -10.23, 6.52], [-4.39, -10.23, 8.68], [2.92, -5.85, 8.68], [2.92, -5.85, 10.76], [-4.39, -10.23, 10.76], [-4.39, -10.23, 12.84], [2.92, -5.85, 12.83], [2.93, -5.89, 14.92], [-4.41, -10.22, 14.89], [-4.38, -10.24, 16.93], [2.89, -5.85, 16.89], [-4.3, -5.44, 36.68], [-1.7, -12.51, 36.38], [-3.91, -9.2, 36.1], [-1.33, -9.89, 35.37], [-5.4, -6.95, 34.67], [-5.29, -3.96, 34.55], [-3.43, -9.91, 33.39], [-0.81, -10.68, 32.81], [-3.17, -7.13, 32.89], [-6.38, -5.49, 32.51], [-5.04, -7.5, 30.7], [-3.49, -9.81, 30.41], [-4.38, -5.32, 29.12], [-2.83, -7.63, 28.82], [-1.44, -9.7, 27.14], [-4.65, -8.08, 26.62], [-1.13, -13.33, 26.52], [-4.38, -5.31, 26.03], [-2.56, -11.2, 25.08], [-2.39, -8.32, 24.88], [-6.41, -5.42, 23.91], [-3.81, -6.16, 23.4], [-0.27, -11.43, 23.35], [-3.52, -9.8, 22.84], [-2.11, -11.87, 21.22], [-6.39, -5.4, 20.67], [-1.61, -9.53, 19.77], [-0.1, -11.79, 19.24], [-1.37, -3.49, 36.68], [1.23, -10.56, 36.38], [-0.98, -7.25, 36.1], [1.59, -7.94, 35.37], [-2.48, -5.0, 34.67], [-2.37, -2.01, 34.55], [-0.5, -7.96, 33.39], [2.12, -8.73, 32.81], [-0.25, -5.18, 32.89], [-3.45, -3.55, 32.51], [-2.11, -5.56, 30.7], [-0.57, -7.87, 30.41], [-1.46, -3.38, 29.12], [0.09, -5.68, 28.82], [1.48, -7.75, 27.14], [-1.73, -6.13, 26.62], [1.79, -11.38, 26.52], [-1.46, -3.36, 26.03], [0.36, -9.25, 25.08], [0.54, -6.38, 24.88], [-3.48, -3.48, 23.92], [-0.89, -4.21, 23.38], [2.65, -9.5, 23.32], [-0.61, -7.84, 22.85], [0.75, -9.84, 21.18], [-3.56, -3.36, 20.56], [1.26, -7.41, 19.87], [2.77, -9.68, 19.2], [-7.22, -7.39, 36.68], [4.15, -8.62, 36.38], [1.94, -5.3, 36.1], [-4.25, -11.84, 35.37], [0.44, -3.05, 34.67], [-8.21, -5.91, 34.55], [2.42, -6.01, 33.39], [-3.73, -12.63, 32.81], [-6.1, -9.08, 32.89], [-0.53, -1.6, 32.51], [0.81, -3.61, 30.7], [2.36, -5.92, 30.41], [-7.31, -7.27, 29.12], [-5.76, -9.58, 28.82], [-4.36, -11.65, 27.14], [1.2, -4.18, 26.62], [4.71, -9.43, 26.52], [-7.3, -7.25, 26.03], [3.28, -7.3, 25.08], [-5.31, -10.27, 24.88], [-0.57, -1.55, 23.97], [-6.75, -8.1, 23.38], [-3.23, -13.44, 23.32], [2.35, -5.9, 22.85], [3.71, -8.03, 21.11], [-0.57, -1.81, 20.14], [-4.37, -11.6, 19.72], [-2.88, -13.95, 19.26]], "relaxed_positions_A": [[-5.85, -8.77, 6.6], [-4.39, -7.31, 6.52], [-4.39, -7.31, 8.68], [-5.85, -8.77, 8.68], [-5.85, -8.77, 10.76], [-4.39, -7.31, 10.76], [-4.39, -7.3, 12.86], [-5.85, -8.77, 12.84], [-5.86, -8.77, 14.94], [-4.39, -7.31, 14.94], [-4.38, -7.32, 16.96], [-5.85, -8.78, 17.03], [-5.85, -5.84, 6.6], [-4.39, -4.38, 6.52], [-4.39, -4.39, 8.68], [-5.85, -5.85, 8.68], [-5.85, -5.85, 10.76], [-4.39, -4.39, 10.76], [-4.39, -4.38, 12.86], [-5.85, -5.85, 12.84], [-5.86, -5.82, 14.96], [-4.39, -4.39, 14.95], [-4.36, -4.41, 17.13], [-5.82, -5.87, 16.95], [-2.92, -11.69, 6.6], [-1.47, -10.23, 6.52], [-1.46, -10.23, 8.68], [-2.92, -11.69, 8.68], [-2.92, -11.69, 10.76], [-1.46, -10.23, 10.76], [-1.46, -10.24, 12.85], [-2.93, -11.7, 12.84], [-2.91, -11.72, 14.94], [-1.45, -10.23, 14.91], [-1.47, -10.21, 17.12], [-2.92, -11.65, 16.84], [-2.92, -8.77, 6.6], [-1.47, -7.31, 6.52], [-1.46, -7.31, 8.68], [-2.92, -8.77, 8.68], [-2.92, -8.77, 10.76], [-1.46, -7.31, 10.76], [-1.46, -7.31, 12.86], [-2.93, -8.77, 12.84], [-2.91, -8.8, 14.93], [-1.48, -7.29, 14.94], [-1.46, -7.32, 16.98], [-2.95, -8.77, 16.9], [-2.92, -5.84, 6.6], [-1.47, -4.38, 6.52], [-1.46, -4.39, 8.68], [-2.92, -5.85, 8.68], [-2.92, -5.85, 10.76], [-1.46, -4.39, 10.76], [-1.46, -4.38, 12.87], [-2.92, -5.84, 12.84], [-2.94, -5.83, 14.94], [-1.46, -4.4, 14.94], [-1.46, -4.39, 16.97], [-2.91, -5.86, 17.03], [-2.92, -2.92, 6.6], [-1.47, -1.46, 6.52], [-1.46, -1.46, 8.68], [-2.92, -2.92, 8.68], [-2.92, -2.92, 10.76], [-1.46, -1.46, 10.76], [-1.46, -1.45, 12.86], [-2.92, -2.92, 12.85], [-2.93, -2.9, 14.96], [-1.45, -1.45, 14.97], [-1.39, -1.45, 17.23], [-2.9, -2.96, 16.91], [-0.0, -11.69, 6.6], [1.46, -10.23, 6.52], [1.46, -10.23, 8.68], [-0.0, -11.69, 8.68], [0.0, -11.69, 10.76], [1.46, -10.23, 10.76], [1.47, -10.24, 12.85], [0.0, -11.7, 12.83], [-0.01, -11.7, 14.98], [1.48, -10.24, 14.93], [1.47, -10.28, 17.07], [-0.0, -11.69, 16.99], [-0.0, -8.77, 6.6], [1.46, -7.31, 6.52], [1.46, -7.31, 8.68], [-0.0, -8.77, 8.68], [0.0, -8.77, 10.76], [1.46, -7.31, 10.76], [1.47, -7.32, 12.86], [0.0, -8.77, 12.84], [0.03, -8.8, 14.94], [1.47, -7.32, 14.94], [1.43, -7.34, 17.14], [-0.01, -8.78, 16.89], [-0.0, -5.84, 6.6], [1.46, -4.38, 6.52], [1.46, -4.39, 8.68], [-0.0, -5.85, 8.68], [0.0, -5.85, 10.76], [1.46, -4.39, 10.76], [1.46, -4.38, 12.87], [0.0, -5.85, 12.84], [0.01, -5.87, 14.94], [1.45, -4.37, 14.94], [1.46, -4.4, 16.97], [-0.01, -5.85, 16.96], [-0.0, -2.92, 6.6], [-7.31, -7.31, 6.52], [-7.31, -7.31, 8.68], [-0.0, -2.92, 8.68], [0.0, -2.92, 10.76], [-7.31, -7.31, 10.76], [-7.32, -7.3, 12.87], [-0.0, -2.92, 12.85], [-0.02, -2.88, 14.98], [-7.32, -7.31, 14.97], [-7.26, -7.3, 17.07], [0.01, -2.94, 17.02], [-2.92, -14.61, 6.6], [-1.47, -13.15, 6.52], [-1.46, -13.16, 8.68], [5.85, -8.77, 8.68], [0.0, 0.0, 10.76], [-1.46, -13.16, 10.76], [-1.46, -13.16, 12.85], [0.0, 0.0, 12.83], [-2.94, -14.59, 15.03], [-1.46, -13.17, 14.93], [-1.42, -13.16, 17.15], [-2.9, -14.6, 17.06], [2.92, -8.77, 6.6], [4.38, -7.31, 6.52], [4.38, -7.31, 8.68], [2.92, -8.77, 8.68], [2.92, -8.77, 10.76], [4.39, -7.31, 10.76], [4.38, -7.32, 12.85], [2.93, -8.78, 12.83], [2.95, -8.78, 15.02], [4.38, -7.34, 14.95], [4.39, -7.25, 17.23], [2.92, -8.78, 17.04], [2.92, -5.84, 6.6], [-4.39, -10.23, 6.52], [-4.39, -10.23, 8.68], [2.92, -5.85, 8.68], [2.92, -5.85, 10.76], [-4.39, -10.23, 10.76], [-4.4, -10.24, 12.86], [2.92, -5.85, 12.84], [2.94, -5.91, 14.96], [-4.42, -10.22, 14.92], [-4.4, -10.24, 17.01], [2.89, -5.86, 16.92], [-4.28, -5.36, 36.77], [-1.68, -12.43, 36.47], [-3.88, -9.12, 36.19], [-1.31, -9.81, 35.45], [-5.38, -6.87, 34.76], [-5.27, -3.88, 34.64], [-3.4, -9.83, 33.48], [-0.78, -10.6, 32.89], [-3.15, -7.05, 32.98], [-6.36, -5.41, 32.59], [-5.01, -7.43, 30.79], [-3.47, -9.73, 30.5], [-4.36, -5.24, 29.21], [-2.81, -7.55, 28.91], [-1.42, -9.62, 27.23], [-4.63, -8.0, 26.71], [-1.11, -13.25, 26.6], [-4.36, -5.23, 26.12], [-2.54, -11.12, 25.17], [-2.36, -8.24, 24.97], [-6.37, -5.37, 24.02], [-3.78, -6.1, 23.49], [-0.23, -11.38, 23.41], [-3.48, -9.76, 22.93], [-2.09, -11.8, 21.27], [-6.33, -5.33, 20.62], [-1.6, -9.41, 19.84], [-0.11, -11.67, 19.26], [-1.35, -3.41, 36.77], [1.25, -10.48, 36.47], [-0.96, -7.17, 36.19], [1.62, -7.86, 35.45], [-2.46, -4.92, 34.76], [-2.34, -1.93, 34.64], [-0.48, -7.88, 33.48], [2.14, -8.65, 32.89], [-0.23, -5.1, 32.98], [-3.43, -3.47, 32.59], [-2.09, -5.48, 30.79], [-0.54, -7.79, 30.5], [-1.44, -3.3, 29.21], [0.11, -5.6, 28.91], [1.51, -7.67, 27.23], [-1.7, -6.05, 26.71], [1.81, -11.3, 26.6], [-1.44, -3.28, 26.12], [0.38, -9.17, 25.17], [0.56, -6.3, 24.97], [-3.44, -3.44, 24.04], [-0.86, -4.16, 23.49], [2.67, -9.45, 23.41], [-0.56, -7.79, 22.95], [0.77, -9.74, 21.24], [-3.52, -3.25, 20.45], [1.25, -7.27, 19.94], [2.81, -9.48, 19.27], [-7.2, -7.31, 36.77], [4.17, -8.54, 36.47], [1.96, -5.22, 36.19], [-4.23, -11.76, 35.45], [0.47, -2.97, 34.76], [-8.19, -5.83, 34.64], [2.44, -5.93, 33.48], [-3.71, -12.55, 32.89], [-6.07, -9.0, 32.98], [-0.51, -1.52, 32.59], [0.83, -3.53, 30.79], [2.38, -5.84, 30.5], [-7.28, -7.19, 29.21], [-5.73, -9.5, 28.91], [-4.34, -11.57, 27.23], [1.22, -4.1, 26.71], [4.74, -9.35, 26.6], [-7.28, -7.18, 26.12], [3.31, -7.22, 25.17], [-5.29, -10.19, 24.97], [-0.54, -1.49, 24.05], [-6.72, -8.04, 23.48], [-3.18, -13.37, 23.41], [2.39, -5.84, 22.94], [3.72, -7.91, 21.25], [-0.62, -1.58, 20.46], [-4.37, -11.5, 19.76], [-2.88, -13.85, 19.32]], "largest_force_eV_per_A": 0.052}, "run_times": ["structure search with the learned potential PET-MAD and D3 (240 atoms): 468 s on 16 vCPUs (AMD EPYC).", "r²SCAN+rVV10 relaxation of a slab in our DFT code, 7 runs (84 to 240 atoms): 99 to 1,408 s each on 16 vCPUs (AMD EPYC).", "r²SCAN+rVV10 single point of a slab in our DFT code, 3 runs (240 atoms): 482 to 515 s each on 60 vCPUs (Intel Xeon).", "r²SCAN+rVV10 single point of a slab in our DFT code, 4 runs (84 to 156 atoms): 81 to 190 s each on 16 vCPUs (AMD EPYC, Intel Xeon)."]}